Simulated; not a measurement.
{"formula": "Nb3V2Ru", "space_group": "Cmmm", "property": "plasma frequency and Fermi velocity", "method": {"name": "r²SCAN", "program": "The DFT code and BoltzTraP2 26.3.1", "known_error": "In our tests on 28 metals, its plasma frequencies missed the measured ones by 13% in the median and were mostly too high, most of all in the magnets Fe and FeSn, at 1.7 and 2.6 times the measured."}, "notes": ["BoltzTraP2 interpolated the bands from 3381 irreducible k-points. The sums over the Fermi surface are at 300 K, without spin–orbit coupling. The plasma frequency is Drude's, unscreened. All electrons are taken to have one mean free path λ, which isn't calculated. Correlations that make electrons heavier are left out.", "These are the figures of the magnetic order that is given, and can change much with that order."], "caution": "The crystal's structure or ground state is in some doubt; see the notes after the results.", "values": {"plasma_frequency_eV": 4.81, "rms_fermi_velocity_1e5_m_per_s": 4.01, "resistivity_times_mean_free_path_1e-16_ohm_m2": 9.37, "lowest_plasma_frequency_eV": 3.9, "highest_plasma_frequency_eV": 5.56, "resistivity_times_mean_free_path_along_best_axis_1e-16_ohm_m2": 7.24, "resistivity_times_mean_free_path_along_worst_axis_1e-16_ohm_m2": 13.5}, "structure": {"cell": {"a": 4.46, "b": 13.391, "c": 3.152}, "sites": [["Nb", "2a", 0, 0, 0], ["Nb", "4i", 0, 0.3331, 0], ["V", "4j", 0, 0.167, 0.5], ["Ru", "2c", 0.5, 0, 0.5]], "relaxed_in": "r²SCAN", "starting_structure": "a calculated one from the Alexandria database"}, "ground_state": {"method": "r²SCAN", "program": "dft", "energy_above_hull_meV_per_atom": 58, "magnetic_order": "antiferromagnetic"}, "notes_on_the_results": {"notes": ["The plasma frequency is 5.56 eV along c, 4.83 along a and 3.90 along b, with a root mean square of 4.81. On their own k-mesh, these sums have 0.86 states per eV and atom at the Fermi level.", "The resistivity times λ is 7.24 × 10⁻¹⁶ Ω m² along c, 9.23 along a and 13.5 along b, with a harmonic mean of 9.37.", "The remaining notes are on the crystal's structure and ground state.", "Only some starts reach its moments, and DFT often gives such a metal moments that the real one lacks, so this one's may not be real."]}, "run_times": {"this_property": ["r²SCAN single point with band energies, 16 runs (12 atoms, 480 k-points, spin-polarised): from 30 s (bands at 83 k-points) to 56 s (bands at 320 k-points) on 16 vCPUs (AMD EPYC), summing to 12 min.", "BoltzTraP2, band interpolation and Boltzmann transport, 4 runs (12 atoms, 20 bands): from 8 s (83 irreducible k-points) to 20 s (1,222 irreducible k-points) on 4 vCPUs (Intel Xeon), summing to 46 s.", "BoltzTraP2, band interpolation and Boltzmann transport (12 atoms, 20 bands, 3,381 irreducible k-points): 39 s on 32 vCPUs (Intel Xeon).", "Together these used 3.5 vCPU-hours."]}}